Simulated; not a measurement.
{"formula": "Ca2Ni4As3P", "space_group": "P-4m2", "property": "plasma frequency and Fermi velocity", "method": {"name": "r²SCAN", "program": "The DFT code and BoltzTraP2 26.3.1", "known_error": "In our tests on 28 metals, its plasma frequencies missed the measured ones by 13% in the median and were mostly too high, most of all in the magnets Fe and FeSn, at 1.7 and 2.6 times the measured."}, "notes": ["BoltzTraP2 interpolated the bands from 840 irreducible k-points. The sums over the Fermi surface are at 300 K, without spin–orbit coupling. The plasma frequency is Drude's, unscreened. All electrons are taken to have one mean free path λ, which isn't calculated. Correlations that make electrons heavier are left out."], "structure": {"cell": {"a": 4.08, "c": 9.451}, "sites": [["Ca", "2g", 0, 0.5, 0.2533], ["Ni", "1a", 0, 0, 0], ["Ni", "1b", 0.5, 0.5, 0], ["Ni", "2g", 0, 0.5, 0.6148], ["As", "1c", 0.5, 0.5, 0.5], ["As", "2g", 0, 0.5, 0.8662], ["P", "1d", 0, 0, 0.5]], "relaxed_in": "r²SCAN", "starting_structure": "a calculated one from the Alexandria database"}, "values": {"plasma_frequency_eV": 3.8, "rms_fermi_velocity_1e5_m_per_s": 3.71, "resistivity_times_mean_free_path_1e-16_ohm_m2": 14.7, "lowest_plasma_frequency_eV": 3.14, "highest_plasma_frequency_eV": 4.09, "resistivity_times_mean_free_path_along_best_axis_1e-16_ohm_m2": 12.8, "resistivity_times_mean_free_path_along_worst_axis_1e-16_ohm_m2": 21.2}, "ground_state": {"method": "r²SCAN", "program": "dft", "energy_above_hull_meV_per_atom": 38, "magnetic_order": "none"}, "notes_on_the_results": {"notes": ["The plasma frequency is 4.09 eV in the ab plane and 3.14 along c, with a root mean square of 3.80. On their own k-mesh, these sums have 0.63 states per eV and atom at the Fermi level.", "The resistivity times λ is 12.8 × 10⁻¹⁶ Ω m² in the ab plane and 21.2 along c, with a harmonic mean of 14.7."]}, "run_times": {"this_property": ["r²SCAN single point with band energies (10 atoms, 294 k-points, bands at 60 k-points): 29 s on 4 vCPUs (AMD EPYC).", "r²SCAN single point with band energies, 6 runs (10 atoms, 294 k-points): from 14 s (bands at 135 k-points) to 29 s (bands at 320 k-points) on 16 vCPUs (AMD EPYC), summing to 2.3 min.", "BoltzTraP2, band interpolation and Boltzmann transport, 4 runs (10 atoms, 6 bands): from 4 s (60 irreducible k-points) to 9 s (840 irreducible k-points) on 4 vCPUs, summing to 27 s.", "Together these used 40 vCPU-minutes."]}}